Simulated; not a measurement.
{"formula": "La5Ni2Sb", "space_group": "I4/mcm", "property": "electric field gradients and quadrupole couplings", "method": {"name": "r²SCAN", "program": "our DFT code", "known_error": "These runs use our DFT code's usual PAW data, as the ground state did."}, "notes": ["The gradients are for atoms at rest. Vzz is the tensor's principal value of largest size. A coupling is the size of eQVzz/h, for the isotope's tabulated quadrupole moment Q (Stone, IAEA, INDC(NDS)-0833, 2021). A site's number counts its element's sites in the structure's order.", "Spin–orbit coupling is left out, which can move the gradients at and beside Sb. In our tests it moved some heavy elements' by next to nothing, and Bi's in Bi₂Se₃ by over half.", "The gradients are those of the magnetic state, whose order, uneven filling of the orbitals or slight distortion can give a site a gradient or an asymmetry that the structure's symmetry forbids. Where it makes a site's atoms differ, the largest is given. An NQR line leaves out the hyperfine field of that order, which would split it."], "caution": "Some of these results are doubtful; see the notes after them.", "structure": {"cell": {"a": 8.133, "c": 13.724}, "sites": [["La", "4c", 0, 0, 0], ["La", "16l", 0.1545, 0.6545, 0.1358], ["Ni", "8h", 0.366, 0.866, 0], ["Sb", "4a", 0, 0, 0.25]], "relaxed_in": "r²SCAN", "starting_structure": "a calculated one from the Alexandria database"}, "values": {"sites": {"La1": {"Vzz_1e21_V_per_m2": -1.65, "asymmetry": 0.0, "isotope": "139La", "quadrupole_coupling_size_MHz": 8.23, "highest_NQR_line_MHz": 1.76}, "La2": {"Vzz_1e21_V_per_m2": 5.83, "asymmetry": 0.36, "isotope": "139La", "quadrupole_coupling_size_MHz": 29.1, "highest_NQR_line_MHz": 6.14}, "Ni": {"Vzz_1e21_V_per_m2": -2.13, "asymmetry": 0.36, "isotope": "61Ni", "quadrupole_coupling_size_MHz": 8.34, "highest_NQR_line_MHz": 4.26}, "Sb": {"Vzz_1e21_V_per_m2": -2.11, "asymmetry": 0.0, "Vzz_axis": "along c (towards a neighbouring La)", "isotope": "121Sb", "quadrupole_coupling_size_MHz": 27.6, "highest_NQR_line_MHz": 8.29}}}, "ground_state": {"method": "r²SCAN", "program": "our DFT code", "energy_above_hull_meV_per_atom": 43, "magnetic_order": "ferromagnetic"}, "notes_on_the_results": {"notes": ["By Löwdin's projections in our DFT code, Sb's p orbital along the axis of Vzz holds 1.27 electrons, and the two across it 1.27 each on average. These counts move charge from anions to cations, so they compare only between sites with like neighbours, and to about 0.03 electron. In our tests an imbalance of under 0.2 electron followed the gradient poorly.", "The gradient at Ni is less sure than the known error says. In our repeats of gradients over 0.3 × 10²¹ V/m² that passed our other checks, our DFT code's and VASP's sizes differed by over a quarter at 17 of 48 sites of Ni, against 4% of the sites of most other elements.", "At La1, La2 and Ni, a coarser mesh of k-points may change the gradient by up to a quarter, or by 0.04 × 10²¹ V/m² where it is small.", "The remaining notes are on the crystal's structure and ground state.", "DFT often gives a metal weak moments that the real one lacks, so this one's may not be real."]}, "run_times": {"this_property": ["Our DFT code, r²SCAN single point with electric field gradients (16 atoms, 432 k-points, spin-polarised): 2.3 min on 16 vCPUs (Intel Xeon).", "Our DFT code, r²SCAN single point with electric field gradients on a coarser k-mesh as a check (16 atoms, 200 k-points, spin-polarised): 11 min on 4 vCPUs (Intel Xeon).", "Our DFT code, r²SCAN single point, 2 runs (16 atoms, 200 k-points, spin-polarised): 95 s to 2.4 min each on 16 vCPUs (Intel Xeon).", "Together these used 2.4 vCPU-hours."]}}